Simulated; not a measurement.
{"formula": "CrAu4Zn3", "space_group": "R-3m", "property": "altermagnetism and spin splitting", "method": {"name": "r²SCAN", "program": "dft", "known_error": "Its classing of a given order agreed with a second analysis for all 137 antiferromagnets in our tests, so it is as sure as the calculated order and structure."}, "notes": ["The values leave out spin–orbit coupling.", "The remaining notes are on the crystal's structure and ground state.", "r²SCAN puts the magnetic metals Cr, Fe and Co too low in energy beside many of their compounds, so one that has been made can seem unstable, most of all where that element is among its competing phases.", "r²SCAN can give a metal moments that are too large, or that the real one lacks, and can choose the wrong order."], "caution": "The crystal's structure or ground state is in some doubt; see the notes after the results.", "structure": {"cell": {"a": 4.47, "c": 22.045}, "sites": [["Cr", "3a", 0, 0, 0], ["Au", "6c", 0, 0, 0.1278], ["Au", "6c", 0, 0, 0.3792], ["Zn", "3b", 0, 0, 0.5], ["Zn", "6c", 0, 0, 0.2541]], "relaxed_in": "r²SCAN", "starting_structure": "a calculated one from the Alexandria database"}, "values": {"is_altermagnet": false, "largest_spin_moment_within_a_sphere_μB": 3.72}, "ground_state": {"method": "r²SCAN", "program": "dft", "energy_above_hull_meV_per_atom": 27, "magnetic_order": "antiferromagnetic"}, "notes_on_the_results": {"notes": ["In the calculated order, spins are opposed in 2/3 of the Cr–Cr pairs at 4.47 Å. The real crystal's pattern can be another.", "It isn't an altermagnet, since a translation takes one spin's atoms to the other's, which makes the two spins' bands the same at every k-point. None of the orders that were searched is one.", "The remaining notes are on the crystal's structure and ground state.", "In its magnetic order, a distortion strains the crystal by up to 2.4%, which is averaged out in the structure that is given."]}}